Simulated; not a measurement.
{"formula": "Sn3SbAs4", "space_group": "Cmmm", "property": "optical response and colour of a metal", "method": {"name": "r²SCAN", "program": "dft", "known_error": "In our tests on 21 metals, its reflectance near 633 nm missed the measured one by 4 percentage points in the median, but by 19 to 28 in copper, TiN and AuAl₂, and in an earlier test by 38 in VN."}, "notes": ["The spectrum is that of independent particles, without local fields or spin–orbit coupling. The free electrons' damping isn't calculated, but taken as 0.1 eV. The transitions between bands are smeared by 0.1 eV, and their lifetimes, which would smooth peaks and dips, are left out.", "A reflectance is a flat surface's at normal incidence, and the colour is that of its mirror reflection in daylight. They and ε are means over polarisations. The film is free-standing and has that mean ε, and the sunlight is AM1.5G. The sphere is far smaller than the wavelength, and a value for a range is a mean over photon energy.", "The lowest plasmon is taken as the first energy at which ε₁ rises through zero with an ε₂ under 2, or under 5 if that zero is sharp. The strongest peak of energy loss can lie far higher. Over 8 eV ε₁ often grazes zero, so the plasmon can be many eV wide, and another zero could have counted. Its energy hasn't been tested against measurement."], "structure": {"cell": {"a": 8.166, "b": 11.523, "c": 4.08}, "sites": [["Sn", "2a", 0, 0, 0], ["Sn", "4f", 0.25, 0.25, 0.5], ["Sb", "2b", 0.5, 0, 0], ["As", "4h", 0.2489, 0, 0.5], ["As", "4i", 0, 0.2498, 0]], "relaxed_in": "r²SCAN", "starting_structure": "a calculated one from the Alexandria database"}, "values": {"unscreened_plasma_energy_of_free_electrons_eV": 7.87, "polarisation_of_plasmon_and_onset": "none, as they are those of the mean ε", "lowest_plasmon_eV": 16.3, "interband_onset_eV": null, "reflectance_percent": {"450 nm": 82, "550 nm": 79, "633 nm": 79, "650 nm": 78}, "permittivity_at_633_nm": {"ε1": -32, "ε2": 40}, "interband_ε2": {"0.5 eV": 72, "0.75 eV": 18, "1 eV": 7.9, "1.25 eV": 22, "1.5 eV": 58, "2 eV": 36, "3 eV": 9.7, "5 eV": 1.7}, "plasmonic_quality_−ε1/ε2_at_633_nm": 0.8, "colour_CIELAB": {"L*": 91, "a*": 0, "b*": -2, "C*": 2}, "sunlight_absorbed_by_an_opaque_piece_percent": 21, "daylight_through_a_10_nm_film_percent": 9, "width_of_hyperbolic_range_eV": 0.0, "absorption_of_a_small_sphere_in_water_um2_per_um3": {"400 to 700 nm": 5.8, "700 to 1350 nm": 2.9}, "mean_interband_ε2_from_800_to_2500_nm": 28}, "ground_state": {"method": "r²SCAN", "program": "dft", "energy_above_hull_meV_per_atom": 51, "magnetic_order": "none"}, "notes_on_the_results": {"notes": ["The mean ε₁ first rises through zero at 1.30 eV, but with an ε₂ of 31 that is too damped to count as a plasmon. The lowest zero that is sharp, or has little loss, is the plasmon at 16.30 eV.", "Up to 8 eV, the mean ε₂ of the transitions between bands has local peaks of 57 at 1.6 eV and 5.2 at 6.7 eV. It is already over 1 at 0.3 eV, the lowest energy that is looked at, so no onset is given. A clear window, in which it stays under 1 just above the plasmon, is looked for only where the plasmon lies under 5 eV.", "Between 0.5 and 5 eV, a small sphere of it in water absorbs with its most prominent peak at 1.22 eV, where its cross-section for each volume is 5.5 μm² per μm³ and ε is −7.4 + 21i for the polarisation that absorbs most. By 5 eV that cross-section has risen further, to 307. The sphere's plasmon needs ε₁ near −3.5 and a small ε₂.", "From 1.28 eV to 1.35 eV, ε₁ is negative for one polarisation and positive for another. But to count as hyperbolic it has to be larger in size than ε₂ in both, and no such range is 0.05 eV wide. Within that stretch it comes nearest at 1.31 eV, where ε is 4.2 + 32i along a, −3.7 + 32i along b and 3.5 + 33i along c."]}, "run_times": {"this_property": ["r²SCAN single point with independent-particle optics (8 atoms, 324 k-points, 114 bands, k·p interpolation between the k-points): 1.9 min on 4 vCPUs (AMD EPYC)."]}}